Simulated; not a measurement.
{"formula": "Sc2CoAgSn2", "space_group": "P3m1", "property": "electric field gradients and quadrupole couplings", "method": {"name": "r²SCAN", "program": "dft", "known_error": "In our tests on 74 crystals, none a known magnet or with a U, 83 quadrupole couplings lay typically 10% from the measured ones, but small ones can be far off, and in four salts with nearly degenerate d orbitals Fe's Mössbauer splittings were mostly 1.6 to 3 times too large."}, "notes": ["The gradients are for atoms at rest. Vzz is the tensor's principal value of largest size. A coupling is the size of eQVzz/h, for the isotope's tabulated quadrupole moment Q (Stone, IAEA, INDC(NDS)-0833, 2021). A site's number counts its element's sites in the structure's order.", "Spin–orbit coupling is left out, which can move the gradients at and beside Sn. In our tests it moved some heavy elements' by next to nothing, and Bi's in Bi₂Se₃ by over half.", "The gradients are those of the magnetic state, whose order, uneven filling of the orbitals or slight distortion can give a site a gradient or an asymmetry that the structure's symmetry forbids. Where it makes a site's atoms differ, the largest is given. An NQR line leaves out the hyperfine field of that order, which would split it.", "The remaining notes are on the crystal's structure and ground state.", "r²SCAN puts the magnetic metals Cr, Fe and Co too low in energy beside many of their compounds, so one that has been made can seem unstable, most of all where that element is among its competing phases.", "r²SCAN can give a metal moments that are too large, or that the real one lacks, and can choose the wrong order."], "caution": "Some of these results are doubtful; see the notes after them.", "structure": {"cell": {"a": 4.489, "c": 6.897}, "sites": [["Sc", "1a", 0, 0, 0], ["Sc", "1a", 0, 0, 0.4762], ["Co", "1b", "1/3", "2/3", 0.1785], ["Ag", "1c", "2/3", "1/3", 0.6627], ["Sn", "1b", "1/3", "2/3", 0.7797], ["Sn", "1c", "2/3", "1/3", 0.2489]], "relaxed_in": "r²SCAN", "starting_structure": "a calculated one, made by putting other elements into a structure from the Materials Project or the Crystallography Open Database and relaxing it with the learned potential PET-OMat"}, "values": {"sites": {"Sc1": {"Vzz_1e21_V_per_m2": -0.52, "asymmetry": 0.48, "Vzz_axis": "at 61° to its shortest bond (to Co)", "isotope": "45Sc", "quadrupole_coupling_size_MHz": 2.74, "highest_NQR_line_MHz": 0.573}, "Sc2": {"Vzz_1e21_V_per_m2": -0.73, "asymmetry": 0.23, "Vzz_axis": "at 60° to its shortest bond (to Ag)", "isotope": "45Sc", "quadrupole_coupling_size_MHz": 3.89, "highest_NQR_line_MHz": 0.829}, "Co": {"Vzz_1e21_V_per_m2": 5.4, "asymmetry": 0.15, "isotope": "59Co", "quadrupole_coupling_size_MHz": 54.8, "highest_NQR_line_MHz": 11.7}, "Ag": {"Vzz_1e21_V_per_m2": 1.62, "asymmetry": 0.19}, "Sn1": {"Vzz_1e21_V_per_m2": 2.88, "asymmetry": 0.1}, "Sn2": {"Vzz_1e21_V_per_m2": 10.2, "asymmetry": 0.08}}}, "ground_state": {"method": "r²SCAN", "program": "dft", "energy_above_hull_meV_per_atom": 39, "magnetic_order": "antiferromagnetic"}, "notes_on_the_results": {"notes": ["At Co, Ag, Sn1 and Sn2, a coarser mesh of k-points may change the gradient by up to a quarter, or by 0.04 × 10²¹ V/m² where it is small.", "The remaining notes are on the crystal's structure and ground state.", "In its magnetic order, a distortion shifts atoms by up to 0.02 Å, which is averaged out in the structure that is given."]}, "run_times": {"this_property": ["r²SCAN single point with electric field gradients, 2 runs (12 atoms, spin-polarised): 95 s (384 k-points) and 2.3 min (768 k-points) on 16 vCPUs (AMD EPYC)."]}}